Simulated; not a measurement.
{"formula": "Ni3ZnC", "space_group": "Pm-3m", "property": "shifts of the vibrations at Γ with pressure", "method": {"name": "harmonic modes at Γ, from force constants by perturbation theory in r²SCAN, in cells with 2% less and more volume, with the shape and atoms relaxed", "program": "The DFT code, with our own scripts for the modes and their slopes", "known_error": "In our only test on a metal, Sb, the slope was nearly twice the measured one, while in 14 insulators without moments, half of 62 measured slopes, all under 10 cm⁻¹ per GPa, were met within 0.4."}, "notes": ["A Grüneisen parameter is −d ln ν/d ln V, and a slope is that times the frequency over the bulk modulus, both at zero pressure and 0 K.", "In our tests, two codes' Grüneisen parameters differed by up to 0.15 for lines above 170 cm⁻¹, and mostly by up to 0.4 for those from 90 to 150, and none under 90 was compared. For a line near 90 cm⁻¹ that pressure softens fast, they were −5.9 and −4.4.", "In our tests on 20 non-magnetic metals in r²SCAN, 1.5 times the k-points along each axis changed the highest line's Grüneisen parameter by 3% or less in 18, and by 10 and 14% in the other two.", "The k-points can move a metal's low modes far: in our tests a denser mesh raised one by half in one metal, and made a large imaginary one real in another."], "caution": "Some of these results are doubtful; see the notes after them.", "values": {"highest_mode_slope_cm-1_per_GPa": 6.0, "highest_mode_gruneisen_parameter": 2.14, "least_gruneisen_parameter_of_modes_from_50_cm-1": 1.0, "modes": [{"frequency_cm-1": 150, "symmetry": "T1u", "allowed_in": "infrared", "gruneisen_parameter": 1.0, "slope_cm-1_per_GPa": 0.7, "kinetic_energy_and_motion": "Zn 48%, Ni 42%"}, {"frequency_cm-1": 154, "symmetry": "T2u", "allowed_in": "neither Raman nor infrared", "gruneisen_parameter": 1.6, "slope_cm-1_per_GPa": 1.2, "kinetic_energy_and_motion": "Ni 100%"}, {"frequency_cm-1": 177, "symmetry": "T1u", "allowed_in": "infrared", "gruneisen_parameter": 2.0, "slope_cm-1_per_GPa": 1.7, "kinetic_energy_and_motion": "Ni 67%, Zn 26%"}, {"frequency_cm-1": 597, "symmetry": "T1u", "allowed_in": "infrared", "gruneisen_parameter": 2.14, "slope_cm-1_per_GPa": 6.0, "kinetic_energy_and_motion": "C 79%, Ni 21%; stretches Ni–C"}], "bulk_modulus_GPa": 213}, "structure": {"cell": {"a": 3.732}, "sites": [["Ni", "3c", 0, 0.5, 0.5], ["Zn", "1a", 0, 0, 0], ["C", "1b", 0.5, 0.5, 0.5]], "relaxed_in": "r²SCAN", "starting_structure": "a calculated one from the Materials Project"}, "ground_state": {"method": "r²SCAN", "program": "dft", "energy_above_hull_meV_per_atom": 108, "magnetic_order": "none"}, "notes_on_the_results": {"notes": ["If it's really a metal, free electrons largely hide the infrared lines.", "Its harmonic spectrum, by frozen waves, has a mode of 47i cm⁻¹ at X, so the crystal may distort at 0 K, and all of this is for the undistorted structure."]}, "run_times": {"this_property": ["r²SCAN relaxation in a fixed cell, 3 runs (5 atoms, 13×13×13 k-mesh, 1 step): 6 to 7 s each on 4 vCPUs (AMD EPYC), summing to 19 s.", "r²SCAN DFPT Γ-point phonons with their ground state, 3 runs (5 atoms, 13×13×13 k-mesh): 2.4 to 2.7 min each on 16 vCPUs (AMD EPYC), summing to 7.5 min.", "Together these used 2.0 vCPU-hours."]}}